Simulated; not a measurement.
{"formula": "Rb3CePu2Se6", "space_group": "C2/m", "property": "a calculation that gave no result", "of": {"calculation": "a fit to the energies of spin orders", "settings": {"transition": "Curie"}}, "method": {"name": "a fit to the energies of spin orders, for the crystal as relaxed in r²SCAN+rVV10", "program": "The DFT code for the ground state"}, "notes": ["The remaining notes are on the crystal's structure and ground state.", "r²SCAN leaves the 4f electron of trivalent Ce at the Fermi level, which can make an insulator a metal. A partly filled 4f shell has several states in r²SCAN, and a calculation can end in one that is up to 0.1 eV per atom above the lowest.", "A partly filled 5f shell has several states in r²SCAN, and a calculation can end in one that is up to 0.1 eV per atom above the lowest, with another gap and another ranking of the magnetic orders.", "r²SCAN puts the filled 5f levels of plutonium too high and the empty ones too low, so the real gap may be much wider than r²SCAN's.", "r²SCAN+rVV10 can choose the wrong magnetic order, or give one to a crystal that really has none."], "caution": "The crystal's structure or ground state is in some doubt; see the notes after the results.", "structure": {"cell": {"a": 7.496, "b": 13.104, "c": 8.249, "beta": 107.81}, "sites": [["Rb", "2a", 0, 0, 0], ["Rb", "4g", 0, 0.3342, 0], ["Ce", "2d", 0, 0.5, 0.5], ["Pu", "4h", 0, 0.1668, 0.5], ["Se", "4i", 0.2286, 0, 0.7003], ["Se", "8j", 0.2354, 0.3316, 0.7006]], "relaxed_in": "r²SCAN+rVV10", "starting_structure": "a calculated one from the Alexandria database"}, "ground_state": {"method": "r²SCAN+rVV10", "program": "dft", "energy_above_hull_meV_per_atom": 0, "magnetic_order": "ferromagnetic", "kind_of_order_is_decided_in_this_method": false}, "notes_on_the_results": {"notes": ["The calculation in r²SCAN+rVV10 gave no ordering temperature. The couplings were to be fitted to the energies of collinear orders. 16 runs were made, in cells of up to 24 atoms, of which 3 are left out, for moments that changed their sizes or directions. The k-meshes have 30 to 60 points. That leaves too few to fix the couplings, so there are no values. Spins that turn over or change size with their order don't follow a Heisenberg model.", "The remaining notes are on the crystal's structure and ground state.", "The ground state's moments on plutonium are the spins alone, without the orbital moments that spin–orbit coupling brings. The real moments on plutonium, and their order, may be quite different, or they may vanish.", "The magnetic order is undecided, since the lowest states are too close to rank with confidence."]}, "run_times": {"this_calculation": ["r²SCAN+rVV10 single point, with its SCF unconverged (24 atoms, 32 k-points, spin-polarised): 7.4 min on 16 vCPUs (Intel Xeon).", "r²SCAN+rVV10 single point, 16 runs (spin-polarised): from 1.9 min (12 atoms, 60 k-points) to 76 min (24 atoms, 32 k-points) on 16 vCPUs, summing to 4.8 h.", "Together these used 79 vCPU-hours."]}}